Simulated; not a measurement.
{"formula": "CaBi2InO6", "space_group": "R3", "property": "orbital make-up of the electronic states", "method": {"name": "r²SCAN, with Löwdin's projections of the states", "program": "our DFT code", "known_error": "In our tests on 61 crystals, our DFT code and VASP agreed within 0.05 eV on a centre and 1 point on a share nine times in ten, but another choice of orbitals often changes a share by 10 to 60% of itself, and typically moves a centre by 0.1 eV, or by 0.3 for an early metal's d and 0.7 for a metal's p."}, "notes": ["Our DFT code projects the states on free atoms' orbitals, made orthogonal by Löwdin's method, and our own script averages over energy, so counts and shares are approximate.", "A shell's centre is the mean energy of the middle 80% of its filled states, over all its element's atoms, and its marks are the means around their 10% and 90% points. Its count includes its share of the bonds, so a formally empty shell has one too.", "What a shell has below the lowest energy that is counted, as in the 2s bands of N, O and F, is left out, so its count can be short.", "Energies are from the valence-band top, and states are counted down to −12 eV, or −17 for Bi 6s and In 5s. A shell may have gaps between its marks, so its centre is a mean and needn't be a level. Weight in a distant band can pull a mark far out, and the centre too.", "The shares of the highest filled and the lowest empty state are means over any states that are degenerate with them. Those within 0.3 eV can differ, since a flatter band nearby can outweigh that state.", "The rest of the states lies in shells that aren't named, such as most elements' outer s, or in no orbital, as between the atoms. Most metals' empty p shells aren't projected on, so their neighbours' counts and shares take in part of that weight.", "The empty d shell of Ca is projected on for the shares, and not for the counts.", "The d shell of Ca is wide enough to take in part of the neighbours' states, so its weight in the filled states can be too high.", "These states are calculated without spin–orbit coupling, which would split Bi 6p and In 5p.", "The remaining notes are on the crystal's structure and ground state.", "The gap of an oxide of Zn, Cd, In or tetravalent Sn in r²SCAN is often half the real one.", "r²SCAN can choose the wrong magnetic order, or give one to a crystal that really has none."], "caution": "The crystal's structure or ground state is in some doubt; see the notes after the results.", "structure": {"cell": {"a": 5.817, "c": 15.148}, "sites": [["Ca", "3a", 0, 0, 0], ["Bi", "3a", 0, 0, 0.2146], ["Bi", "3a", 0, 0, 0.7208], ["In", "3a", 0, 0, 0.5069], ["O", "9b", 0.0344, 0.306, 0.1139], ["O", "9b", 0.0551, 0.674, 0.2757]], "relaxed_in": "r²SCAN", "starting_structure": "a calculated one from the Alexandria database"}, "values": {"filled_shells": {"Bi 6s": {"electrons_per_atom": 1.6, "centre_eV": -8.92, "lower_mark_eV": -10.6, "upper_mark_eV": -1.0}, "Bi 6p": {"electrons_per_atom": 1.3, "centre_eV": -4.3, "lower_mark_eV": -5.3, "upper_mark_eV": -2.7}, "In 5s": {"electrons_per_atom": 0.6, "centre_eV": -5.63, "lower_mark_eV": -5.8, "upper_mark_eV": -4.6}, "In 5p": {"electrons_per_atom": 0.7, "centre_eV": -3.98, "lower_mark_eV": -5.8, "upper_mark_eV": -2.6}, "O 2p": {"electrons_per_atom": 5.0, "centre_eV": -3.0, "lower_mark_eV": -5.4, "upper_mark_eV": -1.4}}, "shares_within_0.3_eV_of_the_valence_band_top_percent": {"O 2p": 69, "Bi 6s": 23, "Bi 6p": 4, "Ca 3d": 1, "the rest": 3}, "shares_within_0.3_eV_of_the_conduction_band_bottom_percent": {"O 2p": 68, "Bi 6s": 22, "Bi 6p": 4, "Ca 3d": 2, "the rest": 4}, "shares_of_the_highest_filled_state_percent": {"O 2p": 63, "Bi 6s": 22, "Bi 6p": 8, "Ca 3d": 1, "In 5p": 1, "the rest": 4}, "shares_of_the_lowest_empty_state_percent": {"O 2p": 67, "Bi 6s": 20, "Bi 6p": 7, "In 5p": 1, "In 5s": 1, "the rest": 5}, "other_spins_edge_below_the_valence_band_top_eV": 0.45, "other_spins_edge_above_the_conduction_band_bottom_eV": 3.09, "top_and_bottom_have_opposite_spins": true}, "ground_state": {"method": "r²SCAN", "program": "our DFT code", "energy_above_hull_meV_per_atom": 76, "magnetic_order": "ferromagnetic", "kind_of_order_is_decided_in_this_method": false}, "notes_on_the_results": {"notes": ["The remaining notes are on the crystal's structure and ground state.", "The magnetic order is undecided, since the lowest states are too close to rank with confidence.", "The gap depends on the order: in r²SCAN and on the same k-points, another state, with opposed spins and no net moment, has a gap that is 0.23 eV wider.", "By the formula's charges, its Bi has a partly filled s shell, so in the real crystal those ions may split into two valences, and have no moments. In our tests the lowest forms of BaBiO₃, SrBiO₃ and BiO₂ had two Bi sites and no moments."]}, "run_times": {"this_property": ["Our DFT code, r²SCAN single point with density of states, 2 runs (10 atoms, 6×6×6 k-mesh, 12×12×12 k-mesh for the density of states, spin-polarised): 40 to 64 s each on 16 vCPUs.", "Of these, the runs added for the analysis of the shells (methods run: r²SCAN) used 11 vCPU-minutes.", "Of these, the runs added for the analysis of the band edges (methods run: r²SCAN) used 17 vCPU-minutes.", "A calculation may also rest on runs that weren't added for it."]}}